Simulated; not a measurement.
{"formula": "BaMgCu", "space_group": "P-62m", "property": "electric field gradients and quadrupole couplings", "method": {"name": "r²SCAN", "program": "dft", "known_error": "In our tests on 74 crystals, 83 quadrupole couplings of various elements lay typically 10% from the measured ones, and within 25% four times in five, though small ones can be far off."}, "notes": ["The gradients are for atoms at rest. Vzz is the tensor's principal value of largest size. A coupling is the size of eQVzz/h, for the isotope's tabulated quadrupole moment Q (Stone, IAEA, INDC(NDS)-0833, 2021). A site's number counts its element's sites in the structure's order."], "caution": "Some of these results are doubtful; see the notes after them.", "values": {"sites": {"Ba": {"Vzz_1e21_V_per_m2": 4.36, "asymmetry": 0.13, "isotope": "137Ba", "quadrupole_coupling_size_MHz": 24.9, "highest_NQR_line_MHz": 12.5}, "Mg": {"Vzz_1e21_V_per_m2": 0.74, "asymmetry": 0.86, "isotope": "25Mg", "quadrupole_coupling_size_MHz": 3.58, "highest_NQR_line_MHz": 0.968}, "Cu1": {"Vzz_1e21_V_per_m2": -0.9, "asymmetry": 0.0, "Vzz_axis": "along c", "isotope": "63Cu", "quadrupole_coupling_size_MHz": 4.78, "highest_NQR_line_MHz": 2.39}, "Cu2": {"Vzz_1e21_V_per_m2": 4.79, "asymmetry": 0.0, "Vzz_axis": "along c", "isotope": "63Cu", "quadrupole_coupling_size_MHz": 25.5, "highest_NQR_line_MHz": 12.7}}}, "structure": {"cell": {"a": 8.26, "c": 4.359}, "sites": [["Ba", "3f", 0.42, 0, 0], ["Mg", "3g", 0.7822, 0, 0.5], ["Cu", "1a", 0, 0, 0], ["Cu", "2d", "1/3", "2/3", 0.5]], "relaxed_in": "r²SCAN", "starting_structure": "a calculated one from the Alexandria database"}, "ground_state": {"method": "r²SCAN", "program": "dft", "energy_above_hull_meV_per_atom": 96, "magnetic_order": "none"}, "notes_on_the_results": {"notes": ["At Cu1, a coarser mesh of k-points changes the gradient by 11%.", "By Löwdin's projections, Cu1's d orbitals hold 9.84 electrons, and dxy + dx²−y² − (dxz + dyz)/2 − dz² is 0.00, with z along the axis of Vzz; Cu2's d orbitals hold 9.81 electrons, and dxy + dx²−y² − (dxz + dyz)/2 − dz² is +0.01, with z along the axis of Vzz. These counts move charge from anions to cations, so they compare only between sites with like neighbours, and to about 0.03 electron. A positive imbalance makes Vzz more positive, but uneven p orbitals, which aren't counted, often outweigh it.", "At Ba and Mg, a coarser mesh of k-points may change the gradient by up to a quarter, or by 0.04 × 10²¹ V/m² where it is small.", "Where the asymmetry is near 1, Vzz's sign and axis say little."]}, "run_times": {"this_property": ["r²SCAN single point with electric field gradients (9 atoms, 1,900 k-points): 28 s on 16 vCPUs (Intel Xeon).", "r²SCAN single point with electric field gradients (9 atoms, 960 k-points): 93 s on 4 vCPUs (Intel Xeon).", "r²SCAN single point (9 atoms, 432 k-points): 63 s on 4 vCPUs (Intel Xeon).", "Together these used 18 vCPU-minutes."]}}